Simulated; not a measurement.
{"formula": "CuGa4Al", "space_group": "I4/mcm", "property": "optical response and colour of a metal", "method": {"name": "r²SCAN", "program": "dft", "known_error": "In our tests on 21 metals, its reflectance near 633 nm missed the measured one by 4 percentage points in the median, but by 19 to 28 in copper, TiN and AuAl₂, and in an earlier test by 38 in VN."}, "notes": ["The spectrum is that of independent particles, without local fields or spin–orbit coupling. The free electrons' damping isn't calculated, but taken as 0.1 eV. The transitions between bands are smeared by 0.1 eV, and their lifetimes, which would smooth peaks and dips, are left out.", "A reflectance is a flat surface's at normal incidence, and the colour is that of its mirror reflection in daylight. They and ε are means over polarisations. The film is free-standing and has that mean ε, and the sunlight is AM1.5G. The sphere is far smaller than the wavelength, and a value for a range is a mean over photon energy.", "The lowest plasmon is taken as the first energy at which ε₁ rises through zero with an ε₂ under 2, or under 5 if that zero is sharp. The strongest peak of energy loss can lie far higher. Over 8 eV ε₁ often grazes zero, so the plasmon can be many eV wide, and another zero could have counted. Its energy hasn't been tested against measurement."], "values": {"unscreened_plasma_energy_of_free_electrons_eV": 7.02, "least_unscreened_plasma_energy_over_polarisations_eV": 6.2, "polarisation_of_plasmon_and_onset": "along c", "lowest_plasmon_eV": 14.6, "interband_onset_eV": null, "reflectance_percent": {"450 nm": 83, "550 nm": 82, "633 nm": 81, "650 nm": 81}, "permittivity_at_633_nm": {"ε1": -36, "ε2": 43}, "interband_ε2": {"0.5 eV": 114, "0.75 eV": 88, "1 eV": 98, "1.25 eV": 73, "1.5 eV": 62, "2 eV": 41, "3 eV": 12, "5 eV": 3.6}, "plasmonic_quality_−ε1/ε2_at_633_nm": 0.85, "colour_CIELAB": {"L*": 93, "a*": 0, "b*": -1, "C*": 1}, "sunlight_absorbed_by_an_opaque_piece_percent": 19, "daylight_through_a_10_nm_film_percent": 8, "width_of_hyperbolic_range_eV": 0.0, "absorption_of_a_small_sphere_in_water_um2_per_um3": {"400 to 700 nm": 4.7, "700 to 1350 nm": 1.7}, "mean_interband_ε2_from_800_to_2500_nm": 85}, "structure": {"cell": {"a": 6.253, "c": 10.068}, "sites": [["Cu", "4a", 0, 0, 0.25], ["Ga", "16l", 0.1498, 0.6498, 0.1387], ["Al", "4c", 0, 0, 0]], "relaxed_in": "r²SCAN", "starting_structure": "a calculated one from the Alexandria database"}, "ground_state": {"method": "r²SCAN", "program": "dft", "energy_above_hull_meV_per_atom": 88, "magnetic_order": "none"}, "notes_on_the_results": {"notes": ["The free electrons' plasma energy is 7.02 eV (6.2 across c and 8.4 along c). The plasmon is given for light polarised along c, where the crystal conducts best. With the transitions between bands, the lowest plasmon lies at 14.60 eV, where that polarisation's ε₁ rises through zero and ε₂, with the free electrons' part, is 0.23.", "For light polarised along c, the ε₂ of the transitions between bands is already over 1 at 0.3 eV, the lowest energy that is looked at, so no onset is given. A clear window, in which it stays under 1 just above the plasmon, is looked for only where the plasmon lies under 5 eV.", "At 633 nm, by axis, ε is −30 + 51i across c and −49 + 26i along c. Depending on the polarisation, it reflects 77% across c and 88% along c, a contrast of 10 points by the unrounded values.", "The absorption of a small sphere of it in water has no strong, clear peak between 0.5 and 5 eV, but rises to 60 μm² per μm³ by 5 eV. The sphere's plasmon needs ε₁ near −3.5 and a small ε₂."]}, "run_times": {"this_property": ["r²SCAN single point with independent-particle optics (12 atoms, 7×7×7 k-mesh, 137 bands, k·p interpolation between the k-points): 2.0 min on 4 vCPUs (AMD EPYC)."]}}